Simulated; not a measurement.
{"formula": "BaBi2O6", "space_group": "Fddd", "property": "lattice thermal conductivity", "of": {"temperature_K": 600}, "method": {"name": "the phonons' Boltzmann equation by relaxation times, with three-phonon and isotope scattering, and wave-like tunnelling between branches, on forces from r²SCAN", "program": "The DFT code and phono3py 4.13, with our own scripts for the force constants", "known_error": "In our tests near 300 K, some in PBEsol, crystals that were too anharmonic for this method or had imaginary modes came out at 0.3 to 4 times the measured value."}, "notes": ["The crystal is taken as perfectly ordered, and any mixing of its elements on one kind of site, as in a solid solution, would usually lower the conductivity, and greatly if their masses differ widely.", "An element's sites are numbered in the order in which the structure lists them.", "Wavevectors q are in the reciprocal axes of the conventional cell.", "The vibrations are calculated without spin–orbit coupling, which can shift them with such heavy atoms.", "The remaining notes are on the crystal's structure and ground state.", "The gap in r²SCAN is typically 20 to 30% too narrow, by our tests."], "caution": "Some of these results are doubtful; see the notes after them.", "structure": {"origin_choice": 2, "cell": {"a": 7.96, "b": 8.138, "c": 19.291}, "sites": [["Ba", "8a", 0.125, 0.125, 0.125], ["Bi", "16g", 0.125, 0.125, 0.5403], ["O", "16e", 0.4572, 0.125, 0.125], ["O", "32h", 0.087, 0.3695, 0.027]], "relaxed_in": "r²SCAN", "starting_structure": "a guess, made by putting other elements into another crystal's structure, and relaxing or resizing it with learned potentials"}, "values": {"conductivity_W_per_m_K": null}, "ground_state": {"method": "r²SCAN", "program": "dft", "energy_above_hull_meV_per_atom": 24, "magnetic_order": "none"}, "notes_on_the_results": {"notes": ["The conductivity isn't settled, since the fitted force constants give imaginary phonons, among them one of 12i cm⁻¹ at q = (2/5, 0, 0) (in the Brillouin zone of Fddd), moving the atoms mostly along c, with 60% of its kinetic energy on Bi, 22% on Ba and 18% on O (11% on O2), so the crystal may be unstable at 0 K in this method, though the error from the fit or the k-points can be as large in a soft mode.", "With the imaginary modes simply left out, phono3py gives 1.5 W/(m K) at 600 K, as a mean over directions, with principal values from 1.2 to 1.9. That is by relaxation times and tunnelling, and without four-phonon scattering. It may be far off, and counts as no value. In our test in DFT, five real crystals with modes of up to 110i cm⁻¹ came out at 0.3 to 1.9 times their measured conductivities.", "A separate calculation of its harmonic spectrum, by frozen waves, found no imaginary mode at its own wavevectors.", "The remaining notes are on the crystal's structure and ground state.", "The crystal lies 24 meV per atom above another structure of this formula, one built by analogy with a form of SrBi₂O₆, in space group P-31m."]}, "run_times": {"this_property": ["Drawing of randomly displaced supercells: 2 s on 4 vCPUs (Intel Xeon).", "r²SCAN single point, 82 runs: from 10 s (54 atoms, 6 k-points) to 58 s (90 atoms, 2×2×2 k-mesh) on 16 vCPUs, summing to 29 min.", "r²SCAN DFPT permittivity and Born charges with their ground state (18 atoms, 75 k-points, further k-points of its own for the field's response): 72 s on 16 vCPUs (AMD EPYC).", "phono3py, harmonic phonons, after a fit of force constants to given forces (18 atoms, 420 q-points): 55 s on 16 vCPUs (Intel Xeon).", "phono3py, phonon Boltzmann transport by relaxation times with three-phonon scattering, after a fit of force constants to given forces (18 atoms, 420 q-points): 2.7 min on 16 vCPUs (Intel Xeon).", "Together these used 9.1 vCPU-hours."]}}